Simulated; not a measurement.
{"formula": "Ag4IBr3", "space_group": "I-42m", "property": "Bader charges", "method": {"name": "r²SCAN+rVV10, with Bader's analysis of the density", "program": "our DFT code", "known_error": "In our tests on over 100 crystals, our DFT code's and VASP's mean charges of an element differed by 0.01 e in the median, and by about 0.3 e at most, in perchlorates, where our DFT code's match a calculation with all the electrons."}, "notes": ["A Bader charge is not an oxidation state: in a salt it's usually smaller, and in an alloy it also counts how the atoms share the space.", "Our own script averages the atoms' charges, and gives any maximum of the density on a bond between two like atoms of a non-metal or metalloid to those atoms.", "The values leave out spin–orbit coupling.", "The remaining notes are on the crystal's structure and ground state.", "r²SCAN+rVV10 puts Cu's and Ag's filled d levels too high, so such a compound's gap is typically 1 to 2 eV too narrow, and can close.", "With spin–orbit coupling a gap in r²SCAN+rVV10 is usually too narrow, so it needn't be nearer the real one than the gap without."], "structure": {"cell": {"a": 6.259, "c": 12.586}, "sites": [["Ag", "8i", 0.2421, 0.2421, 0.3715], ["I", "2a", 0, 0, 0], ["Br", "2b", 0, 0, 0.5], ["Br", "4d", 0, 0.5, 0.25]], "relaxed_in": "r²SCAN+rVV10", "starting_structure": "a calculated one from the Open Quantum Materials Database"}, "values": {"mean_charges_e": {"Ag": 0.45, "I": -0.31, "Br": -0.49}, "mean_basin_volumes_Å3": {"Ag": 25.0, "I": 43.1, "Br": 34.5}}, "ground_state": {"method": "r²SCAN+rVV10", "program": "our DFT code", "energy_above_hull_meV_per_atom": 63, "magnetic_order": "none"}, "run_times": {"this_property": ["Our DFT code, r²SCAN+rVV10 single point with Bader charges (8 atoms, 147 k-points): 36 s on 4 vCPUs (Intel Xeon)."]}}